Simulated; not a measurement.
{"formula": "AgSO3F", "space_group": "P2_1", "property": "Seebeck coefficient against doping and temperature", "of": {"carriers": "electrons"}, "method": {"name": "Boltzmann equation at a constant relaxation time, on HSE06's bands with spin–orbit coupling, as our own script fitted them to its levels and r²SCAN's", "program": "The DFT code and BoltzTraP2 26.3.1", "known_error": "In our only tests with gaps over 1 eV in r²SCAN, on three oxides and TiCoSb, whose gaps reach 2.2 eV, it fell short of all 14 measured coefficients, typically by a third. Our checks add no k-points between the lines that a note describes, so a value can occasionally be off by several times what they show, above all where many bands cross near an edge, as in a supercell."}, "notes": ["Each mass is that of one parabolic band with as many electrons and the same conductivity or Seebeck coefficient.", "The values without an axis are for grains of all orientations side by side. In so low a symmetry the axes are the conductivity's principal ones, which are found anew at each doping and temperature.", "While one sign of carrier conducts, the coefficient depends on how the relaxation time changes with energy, and not on its length. The second set of values has scattering in proportion to the density of states, which in doped crystals missed measurements by more, nearly always falling short, and sometimes had the wrong sign.", "The highest power factor is sought among the dopings of 10¹⁷ to 10²¹ per cm³ that give the coefficient the carriers' own sign, and leave the Fermi level within 0.5 eV of the gap.", "Doping only moves the Fermi level in the static crystal's bands, which is crude at 10²¹ per cm³. Phonon drag and polarons are left out, and whether the crystal can be so doped or so heated isn't calculated.", "The remaining notes are on the crystal's structure and ground state.", "r²SCAN puts Cu's and Ag's filled d levels too high, so such a compound's gap is typically 0.8 to 1.5 eV too narrow, and can close."], "values": {"net_doping_per_cm3": [1e+18, 1e+19, 1e+20, 1e+21], "seebeck_coefficient_microvolt_per_K": {"300 K": [-414, -222, -73, null], "600 K": [-503, -307, -130, null], "900 K": [-556, -359, -174, null]}, "seebeck_coefficient_with_scattering_by_density_of_states_microvolt_per_K": {"300 K": [-369, -182, -49, null], "600 K": [-458, -263, -95, null], "900 K": [-509, -312, -132, null]}, "seebeck_coefficient_by_axis_microvolt_per_K": {"best conducting": {"300 K": [null, null, null, null], "600 K": [null, null, -130, null], "900 K": [null, null, -173, null]}, "second": {"300 K": [null, null, null, null], "600 K": [null, null, -131, null], "900 K": [-557, -360, -174, null]}, "third": {"300 K": [-414, -222, -73, null], "600 K": [-503, -307, -130, null], "900 K": [-556, -359, -173, null]}}, "conductivity_over_relaxation_time_1e18_per_ohm_m_s": {"300 K": [null, null, 5.1, null], "600 K": [null, 0.51, 5.0, null], "900 K": [0.05, 0.5, 4.9, null]}, "conductivity_over_relaxation_time_by_axis_1e18_per_ohm_m_s": {"best conducting": {"300 K": [null, null, null, null], "600 K": [null, null, 5.5, null], "900 K": [null, null, 5.4, null]}, "second": {"300 K": [null, null, 5.2, null], "600 K": [null, null, 5.1, null], "900 K": [0.052, 0.52, 5.1, null]}, "third": {"300 K": [0.045, 0.45, 4.4, null], "600 K": [0.045, 0.45, 4.4, null], "900 K": [0.044, 0.44, 4.3, null]}}, "fermi_level_above_the_conduction_band_bottom_eV": {"300 K": [-0.06, 0.01, 0.14, null], "600 K": [-0.17, -0.05, 0.12, null], "900 K": [-0.31, -0.12, 0.1, null]}, "conductivity_mass_in_electron_masses": {"300 K": [null, null, 0.55, null], "600 K": [null, 0.55, 0.56, null], "900 K": [0.56, 0.56, 0.57, null]}, "seebeck_mass_in_electron_masses": {"300 K": [0.54, 0.54, 0.54, null], "600 K": [0.54, 0.54, 0.54, null], "900 K": [0.54, 0.54, 0.55, null]}, "highest_power_factor_over_relaxation_time_1e10_W_per_m_K2_s": {"300 K": null, "600 K": null, "900 K": 15}, "doping_at_that_power_factor_per_cm3": {"300 K": null, "600 K": null, "900 K": 2e+20}, "seebeck_coefficient_at_that_power_factor_microvolt_per_K": {"300 K": null, "600 K": null, "900 K": -131}, "gap_of_these_bands_eV": 4.35}, "structure": {"cell": {"a": 5.402, "b": 8.205, "c": 7.57, "beta": 94.94}, "sites": [["Ag", "2a", 0.2074, 0, 0.1942], ["Ag", "2a", 0.2076, 0.5253, 0.2227], ["S", "2a", 0.2742, 0.2844, 0.6511], ["S", "2a", 0.3231, 0.7619, 0.8228], ["O", "2a", 0.0593, 0.2676, 0.7523], ["O", "2a", 0.2156, 0.6151, 0.8896], ["O", "2a", 0.2201, 0.9144, 0.8791], ["O", "2a", 0.2632, 0.4164, 0.5261], ["O", "2a", 0.4067, 0.2599, 0.1705], ["O", "2a", 0.488, 0.7646, 0.2457], ["F", "2a", 0.2396, 0.7582, 0.6177], ["F", "2a", 0.2587, 0.1233, 0.5315]], "relaxed_in": "r²SCAN", "starting_structure": "a calculated one from the Materials Project"}, "ground_state": {"method": "r²SCAN", "program": "dft", "energy_above_hull_meV_per_atom": 0, "magnetic_order": "none"}, "notes_on_the_results": {"notes": ["The bands are r²SCAN's, corrected by a fit to HSE06's own levels at 36 k-points. Near the edges the fit misses a point that is left out of it by about 1 meV, on average.", "The bands have a gap of 4.35 eV, against a gap of 2.90 eV in r²SCAN with spin–orbit coupling.", "Within 0.3 eV of their bottom, the conduction bands have minima at Γ (one valley).", "The sums count the calculated bands' states within 1.2 eV of the band edges, with BoltzTraP2's limit on the Fermi function's argument (fd._FD_XMAX) set to 60. For the second set, our script finds the mean squared velocity at each energy in bins of 0.005 meV, on up to eight randomly shifted k-meshes.", "BoltzTraP2 interpolated the bands from 648 k-points that symmetry leaves distinct, and misses further points near the edges by about 1 meV. The crystal's lattice planes lie up to 8.2 Å apart, so each k-point near a band edge was put on a line of 12 across the zone, at right angles to those planes. As a check, the sums were repeated with lines of half as many, and with a Fourier series that is smoother from one line to the next, each time with other random shifts. That changes the given tables of Seebeck coefficients and conductivities by 5% or less, with a coefficient's size taken as at least 86 μV/K and at most 500. Any that it changes by over 5%, or doesn't give, is null, as is an axis's coefficient wherever its conductivity is. So is any mass or power factor that rests on one, or itself changes by over 10%, or whose best doping isn't settled.", "A Seebeck coefficient is also null where the Fermi level would lie over 0.5 eV beyond the gap, which wasn't calculated."]}, "run_times": {"this_property": ["r²SCAN+SOC single point with band energies, 5 runs (24 atoms, 36 k-points): from 27 s (bands at 6 k-points) to 73 s (bands at 42 k-points) on 16 vCPUs, summing to 4.8 min.", "Gaussian-process model of a hybrid's correction to the bands, 3 runs: 2 s each on 4 vCPUs (AMD EPYC), summing to 6 s.", "HSE06+SOC single point with band energies, 4 runs (24 atoms, 12 k-points, light settings): from 81 s (bands at 6 k-points) to 3.1 min (bands at 9 k-points) on 32 vCPUs, summing to 9.1 min.", "r²SCAN+SOC single point with band energies, 7 runs (24 atoms, 36 k-points): from 83 s to 5.2 min (both of those: bands at 70 k-points) on 16 vCPUs (Intel Xeon), summing to 22 min.", "BoltzTraP2, band interpolation and Boltzmann transport, 3 runs (24 atoms, 28 bands): from 30 s (648 irreducible k-points) to 33 s (385 irreducible k-points) on 4 vCPUs (Intel Xeon), summing to 96 s.", "BoltzTraP2, band interpolation and search for valleys (24 atoms, 28 bands, 165 irreducible k-points): 3 s on 4 vCPUs (Intel Xeon).", "Together these used 12 vCPU-hours."]}}